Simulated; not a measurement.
{"formula": "BaFeF5", "space_group": "P2_1/c", "property": "Bader charges", "method": {"name": "r²SCAN+U (U = 2.5 eV on Fe), with Bader's analysis of the density", "program": "our DFT code", "known_error": "In our tests on over 100 crystals, our DFT code's and VASP's mean charges of an element differed by 0.01 e in the median, and by about 0.3 e at most, in perchlorates, where our DFT code's match a calculation with all the electrons."}, "notes": ["A Bader charge is not an oxidation state: in a salt it's usually smaller, and in an alloy it also counts how the atoms share the space.", "Our own script averages the atoms' charges, and gives any maximum of the density on a bond between two like atoms of a non-metal or metalloid to those atoms.", "The remaining notes are on the crystal's structure and ground state.", "In our tests on five chlorides and bromides, the gap in r²SCAN with a U was up to 1.5 eV too narrow. We have tested no fluoride, whose gap may be several eV too narrow.", "r²SCAN+U can choose the wrong magnetic order, or give one to a crystal that really has none."], "values": {"mean_charges_e": {"Ba": 1.76, "Fe": 2.13, "F": -0.78}, "mean_basin_volumes_Å3": {"Ba": 23.6, "Fe": 7.3, "F": 14.9}}, "structure": {"cell": {"a": 9.549, "b": 7.926, "c": 14.385, "beta": 128.03}, "sites": [["Ba", "4e", 0.1668, 0.2133, 0.3547], ["Ba", "4e", 0.2747, 0.7158, 0.5448], ["Fe", "4e", 0.2877, 0.2074, 0.6595], ["Fe", "4e", 0.3099, 0.6914, 0.3156], ["F", "4e", 0.0674, 0.2142, 0.6339], ["F", "4e", 0.1221, 0.7239, 0.1507], ["F", "4e", 0.155, 0.5558, 0.333], ["F", "4e", 0.2144, 0.6202, 0.8467], ["F", "4e", 0.2296, 0.0464, 0.5418], ["F", "4e", 0.2288, 0.1156, 0.0508], ["F", "4e", 0.3768, 0.0206, 0.7807], ["F", "4e", 0.3888, 0.1553, 0.2969], ["F", "4e", 0.4623, 0.6957, 0.7877], ["F", "4e", 0.4963, 0.6845, 0.4816]], "relaxed_in": "r²SCAN+U (U = 2.5 eV on Fe)", "starting_structure": "a measured one from the Crystallography Open Database"}, "ground_state": {"method": "r²SCAN+U", "program": "our DFT code", "energy_above_hull_meV_per_atom": 0, "magnetic_order": "ferrimagnetic"}, "notes_on_the_results": {"notes": ["The remaining notes are on the crystal's structure and ground state.", "Its opposed Fe moments are equal, as in an antiferromagnet, and it counts as ferrimagnetic only because no symmetry relates their sites."]}, "run_times": {"this_property": ["Our DFT code, r²SCAN+U single point with Bader charges (56 atoms, 48 k-points, spin-polarised): 2.9 min on 16 vCPUs (AMD EPYC)."]}}